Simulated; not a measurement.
{"formula": "C13H15ClN2O", "space_group": "P2_1", "property": "spin–orbit splittings at the band edges", "method": {"name": "r²SCAN with spin–orbit coupling", "program": "dft", "known_error": "In our tests on 11 semiconductors with no atom heavier than tellurium, r²SCAN's split-off energies were typically 5% under the measured ones (in Carrier and Wei, arXiv:cond-mat/0403409), while its gaps are usually too narrow, and its spin splittings have had only one test against measurement (Sakano et al., arXiv:1205.3005)."}, "notes": ["The bands, and so the gap, were made self-consistent with spin–orbit coupling, with no atom moved.", "Coordinates of k are in the reciprocal axes of the conventional cell.", "The remaining notes are on the crystal's structure and ground state.", "In a crystal of molecules, the gap in r²SCAN+rVV10 was typically 35 to 45% narrower than by G₀W₀ in our tests."], "structure": {"cell": {"a": 8.603, "b": 6.962, "c": 9.528, "beta": 94.45}, "sites": [["C", "2a", 0.015, 0, 0.1721], ["C", "2a", 0.0356, 0.138, 0.626], ["C", "2a", 0.0672, 0.1572, 0.785], ["C", "2a", 0.12, 0.3575, 0.8357], ["C", "2a", 0.3113, 0.3596, 0.2717], ["C", "2a", 0.3413, 0.3134, 0.0143], ["C", "2a", 0.3679, 0.8109, 0.6714], ["C", "2a", 0.3767, 0.3797, 0.4071], ["C", "2a", 0.395, 0.7578, 0.0446], ["C", "2a", 0.4032, 0.3184, 0.1593], ["C", "2a", 0.4331, 0.7949, 0.8114], ["C", "2a", 0.4479, 0.2808, 0.9137], ["C", "2a", 0.4621, 0.8545, 0.5663], ["H", "2a", 0.0003, -0.0088, 0.5983], ["H", "2a", 0.037, 0.6191, 0.1615], ["H", "2a", 0.0571, 0.734, 0.416], ["H", "2a", 0.0832, 0.9824, 0.2731], ["H", "2a", 0.092, 0.964, 0.0887], ["H", "2a", 0.1455, 0.7091, 0.8728], ["H", "2a", 0.1109, 0.3232, 0.0534], ["H", "2a", 0.1406, 0.1689, 0.5721], ["H", "2a", 0.1573, 0.0545, 0.8223], ["H", "2a", 0.2082, 0.4129, 0.7691], ["H", "2a", 0.1864, 0.3769, 0.2524], ["H", "2a", 0.2431, 0.7928, 0.6505], ["H", "2a", 0.3061, 0.4166, 0.4924], ["H", "2a", 0.3141, 0.7296, 0.1243], ["H", "2a", 0.4113, 0.2711, 0.8029], ["O", "2a", 0.0316, 0.695, 0.84], ["N", "2a", 0.1891, 0.3509, 0.9802], ["N", "2a", 0.3333, 0.7636, 0.9132], ["Cl", "2a", 0.3805, 0.8814, 0.3952]], "relaxed_in": "r²SCAN+rVV10", "starting_structure": "a measured one from the Crystallography Open Database"}, "values": {"r²SCAN_gap_without_the_coupling_eV": 2.76, "r²SCAN_gap_with_the_coupling_eV": 2.76, "valence_top_at": "zone-boundary point k = (0.5, 0, −0.5)", "conduction_bottom_at": "zone-boundary point k = (0.5, 0, −0.5)", "valence_spin_splitting_meV": 0, "valence_spin_splitting_coefficient_α_eV_Å": "under 0.05", "conduction_spin_splitting_meV": 0, "conduction_spin_splitting_coefficient_α_eV_Å": "under 0.05"}, "ground_state": {"method": "r²SCAN+rVV10", "program": "dft", "energy_above_hull_meV_per_atom": 192, "magnetic_order": "none"}, "notes_on_the_results": {"notes": ["Without the coupling, neither edge is a threefold level that lies clear of the other bands, so no split-off energy is given.", "Spins at the valence edge: the band's two branches lie within 1 meV of each other. Near the zone-boundary point k = (0.5, 0, −0.5) they have no splitting that is linear in k, or one with a coefficient under 0.05 eV Å.", "Spins at the conduction edge: the band's two branches lie within 1 meV of each other. Near the zone-boundary point k = (0.5, 0, −0.5) they have no splitting that is linear in k, or one with a coefficient under 0.05 eV Å."]}, "run_times": {"this_property": ["r²SCAN single point, 2 runs (64 atoms): 9 s (16 k-points) and 19 s (72 k-points) on 16 vCPUs (AMD EPYC).", "r²SCAN single point with band energies, 2 runs (64 atoms, 16 k-points): 14 s (bands at 24 k-points) and 26 s (bands at 70 k-points) on 16 vCPUs (AMD EPYC).", "r²SCAN+SOC single point with band energies (64 atoms, 16 k-points, with a search for the band edges over many further k-points): 1.9 min on 16 vCPUs (AMD EPYC).", "Together these used 48 vCPU-minutes."]}}